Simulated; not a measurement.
{"formula": "La2PdPt2", "space_group": "Immm", "property": "plasma frequency and Fermi velocity", "method": {"name": "r²SCAN", "program": "The DFT code and BoltzTraP2 26.3.1", "known_error": "In our tests on 28 metals, its plasma frequencies missed the measured ones by 13% in the median and were mostly too high, most of all in the magnets Fe and FeSn, at 1.7 and 2.6 times the measured."}, "notes": ["BoltzTraP2 interpolated the bands from 283 irreducible k-points. The sums over the Fermi surface are at 300 K, without spin–orbit coupling. The plasma frequency is Drude's, unscreened. All electrons are taken to have one mean free path λ, which isn't calculated. Correlations that make electrons heavier are left out."], "values": {"plasma_frequency_eV": 4.17, "rms_fermi_velocity_1e5_m_per_s": 5.31, "resistivity_times_mean_free_path_1e-16_ohm_m2": 16.0, "lowest_plasma_frequency_eV": 3.59, "highest_plasma_frequency_eV": 4.58, "resistivity_times_mean_free_path_along_best_axis_1e-16_ohm_m2": 13.5, "resistivity_times_mean_free_path_along_worst_axis_1e-16_ohm_m2": 23.2}, "structure": {"cell": {"a": 4.169, "b": 6.813, "c": 8.132}, "sites": [["La", "4i", 0, 0, 0.2747], ["Pd", "2b", 0, 0.5, 0.5], ["Pt", "4g", 0, 0.2972, 0]], "relaxed_in": "r²SCAN", "starting_structure": "a calculated one from the Alexandria database"}, "ground_state": {"method": "r²SCAN", "program": "dft", "energy_above_hull_meV_per_atom": 35, "magnetic_order": "none"}, "notes_on_the_results": {"notes": ["The plasma frequency is 4.58 eV along b, 4.28 along a and 3.59 along c, with a root mean square of 4.17. On their own k-mesh, these sums have 0.54 states per eV and atom at the Fermi level.", "The resistivity times λ is 13.5 × 10⁻¹⁶ Ω m² along b, 14.2 along a and 23.2 along c, with a harmonic mean of 16.0."]}, "run_times": {"this_property": ["r²SCAN single point with band energies, 3 runs (5 atoms, 360 k-points): from 15 s (bands at 120 k-points) to 29 s (bands at 320 k-points) on 4 vCPUs (AMD EPYC), summing to 66 s.", "BoltzTraP2, band interpolation and Boltzmann transport, 2 runs (5 atoms, 4 bands): 6 s (120 irreducible k-points) and 6 s (283 irreducible k-points) on 4 vCPUs (Intel Xeon).", "Together these used 5.2 vCPU-minutes."]}}